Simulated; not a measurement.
{"formula": "MnGaSe3", "space_group": "Cmc2_1", "property": "magnetic ground state among collinear orders", "method": {"name": "r²SCAN+rVV10", "program": "dft", "known_error": "On metals of V to Ni other than oxides and halides in our tests, it told rightly whether a magnet has a net moment or is an antiferromagnet in 82 of 96, made strong magnets' net moments 14% too large on average, and gave moments to 13 of 22 that have no magnetic order. Its competing phases and elements may have used any of our builds. Put on one zero, their energies agreed within 0.13 meV per atom in nine of ten, but about one magnetic run in fifty ended in another state."}, "notes": ["The moments are spins alone, and a site's is that within a sphere whose radius is about 0.4 of its atom's shortest bond.", "A label such as Se2 counts that element's sites, in the structure's order.", "The polarisation is averaged over about 0.1 eV.", "Without a U, r²SCAN+rVV10 can turn an insulating sulfide or selenide with moments into a metal, as r²SCAN did GaV₄S₈ in our tests, though most such metals had no gap in HSE06 either.", "r²SCAN+rVV10 can give a metal moments that are too large, or that the real one lacks, and can choose the wrong order."], "caution": "Some of these results are doubtful; see the notes after them.", "structure": {"cell": {"a": 3.783, "b": 19.388, "c": 6.225}, "sites": [["Mn", "4a", 0, 0.1688, 0], ["Ga", "4a", 0, 0.3809, 0.0689], ["Se", "4a", 0, 0.0625, 0.7319], ["Se", "4a", 0, 0.2724, 0.2723], ["Se", "4a", 0, 0.3931, 0.6911]], "relaxed_in": "r²SCAN+rVV10", "starting_structure": "a calculated one from the Alexandria database"}, "values": {"magnetic_order": "ferromagnetic", "kind_of_order_is_decided_in_this_method": true, "net_moment_μB_per_formula_unit": 4.0, "magnetisation_T": 0.41, "site_moments_μB": {"Mn": 3.93, "Se2": -0.08, "Se3": -0.06}, "spin_polarisation_at_fermi_level_percent": 100, "whole_band_gap_of_the_insulating_spin_eV": 1.39, "list_of_orders": [{"order": "parallel spins", "energy_meV_per_magnetic_atom": 0}, {"order": "spins opposed in none of the Mn–Mn pairs at 3.78 Å, none at 4.81 Å and all at 7.25 Å", "energy_meV_per_magnetic_atom": 12.6}, {"order": "spins opposed in none of the Mn–Mn pairs at 3.78 Å, 1/4 at 4.81 Å and 3/4 at 7.25 Å", "energy_meV_per_magnetic_atom": 41}, {"order": "spins opposed in none of the Mn–Mn pairs at 3.78 Å, half at 4.81 Å and half at 7.25 Å", "energy_meV_per_magnetic_atom": 74}, {"order": "spins opposed in all of the Mn–Mn pairs at 3.78 Å, half at 4.81 Å and half at 7.25 Å", "energy_meV_per_magnetic_atom": 85}]}, "ground_state": {"method": "r²SCAN+rVV10", "program": "dft", "energy_above_hull_meV_per_atom": 26}, "notes_on_the_results": {"notes": ["By their coarse meshes of k-points, the list's energies can be several meV off.", "This is the lowest state found from nine collinear starts. The list's distances and energies, per Mn, are from rougher runs with fewer k-points, on the structure relaxed from parallel spins. With the two compared states relaxed and with the full k-points, the best other state lies 10.2 meV per Mn higher. The list leaves out further states, from +92 up.", "It is a half-metal, with its gap in the minority spin."]}}